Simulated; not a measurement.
{"formula": "V6AuSb", "space_group": "Pm-3", "property": "optical response and colour of a metal", "method": {"name": "r²SCAN", "program": "dft", "known_error": "In our tests on 21 metals, its reflectance near 633 nm missed the measured one by 4 percentage points in the median, but by 19 to 28 in copper, TiN and AuAl₂, and in an earlier test by 38 in VN."}, "notes": ["The spectrum is that of independent particles, without local fields or spin–orbit coupling. The free electrons' damping isn't calculated, but taken as 0.1 eV. The transitions between bands are smeared by 0.1 eV, and their lifetimes, which would smooth peaks and dips, are left out.", "A reflectance is a flat surface's at normal incidence, and the colour is that of its mirror reflection in daylight. They and ε are means over polarisations. The film is free-standing and has that mean ε, and the sunlight is AM1.5G. The sphere is far smaller than the wavelength, and a value for a range is a mean over photon energy.", "These are the figures of the magnetic order that is given, and can change much with that order. The plasma energy and colour can be far off if the moments are false. Its magnetic order, with its orbitals, has less symmetry than the structure, and so adds to any difference between polarisations. Domains, or warmth, would average that part out.", "The lowest plasmon is taken as the first energy at which ε₁ rises through zero with an ε₂ under 2, or under 5 if that zero is sharp. The strongest peak of energy loss can lie far higher. Over 8 eV ε₁ often grazes zero, so the plasmon can be many eV wide, and another zero could have counted. Its energy hasn't been tested against measurement.", "The remaining notes are on the crystal's structure and ground state.", "r²SCAN can give a metal moments that are too large, or that the real one lacks, and can choose the wrong order."], "caution": "The crystal's structure or ground state is in some doubt; see the notes after the results.", "values": {"unscreened_plasma_energy_of_free_electrons_eV": 1.29, "polarisation_of_plasmon_and_onset": "in the direction in which the crystal conducts best", "lowest_plasmon_eV": 17.65, "interband_onset_eV": null, "reflectance_percent": {"450 nm": 57, "550 nm": 59, "633 nm": 57, "650 nm": 57}, "permittivity_at_633_nm": {"ε1": 5.2, "ε2": 30}, "interband_ε2": {"0.5 eV": 59, "0.75 eV": 49, "1 eV": 37, "1.25 eV": 40, "1.5 eV": 39, "2 eV": 30, "3 eV": 19, "5 eV": 8.1}, "colour_CIELAB": {"L*": 81, "a*": 0, "b*": 1, "C*": 1}, "sunlight_absorbed_by_an_opaque_piece_percent": 41, "daylight_through_a_10_nm_film_percent": 15, "width_of_hyperbolic_range_eV": null, "absorption_of_a_small_sphere_in_water_um2_per_um3": {"400 to 700 nm": 11, "700 to 1350 nm": 3.3}, "mean_interband_ε2_from_800_to_2500_nm": 43}, "structure": {"cell": {"a": 4.949}, "sites": [["V", "6f", 0.247, 0, 0.5], ["Au", "1a", 0, 0, 0], ["Sb", "1b", 0.5, 0.5, 0.5]], "relaxed_in": "r²SCAN", "starting_structure": "a calculated one from the Open Quantum Materials Database"}, "ground_state": {"method": "r²SCAN", "program": "dft", "energy_above_hull_meV_per_atom": 22, "magnetic_order": "antiferromagnetic"}, "notes_on_the_results": {"notes": ["The free electrons' plasma energy is 1.29 eV (1.6 at 55° from b, 1.1 at 39° from b and 1.1 at 37° from c). The plasmon is given for light polarised in the direction in which the crystal conducts best. With the transitions between bands, the lowest plasmon lies at 17.65 eV, where that polarisation's ε₁ rises through zero and ε₂, with the free electrons' part, is 0.83.", "For light polarised in the direction in which the crystal conducts best, the ε₂ of the transitions between bands is already over 1 at 0.3 eV, the lowest energy that is looked at, so no onset is given. A clear window, in which it stays under 1 just above the plasmon, is looked for only where the plasmon lies under 5 eV.", "At 633 nm, depending on the polarisation, the reflectance runs from 54 to 59%, a contrast of 6 points by the unrounded values.", "The absorption of a small sphere of it in water has no strong, clear peak between 0.5 and 5 eV, but rises to 66 μm² per μm³ by 5 eV. The sphere's plasmon needs ε₁ near −3.5 and a small ε₂.", "From 2.14 eV to 2.66 eV, ε₁ is negative for one polarisation and positive for another. But to count as hyperbolic it has to be larger in size than ε₂ in both, and no such range is 0.05 eV wide. Within that stretch it comes nearest at 2.52 eV, where ε is −2.5 + 24i at 45° from c and 2.6 + 25i at 55° from a.", "The order of its spins splits polarisations that the structure makes alike, so its contrast between polarisations and any hyperbolic range may owe something to that order, and aren't given as values.", "The remaining notes are on the crystal's structure and ground state.", "In its magnetic order, a distortion strains the crystal by up to 1.0% and shifts atoms by up to 0.04 Å, which is averaged out in the structure that is given."]}, "run_times": {"this_property": ["r²SCAN single point with independent-particle optics (8 atoms, 686 k-points, 125 bands, k·p interpolation between the k-points, spin-polarised): 58 s on 16 vCPUs (AMD EPYC)."]}}